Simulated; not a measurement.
{"formula": "YIn3Se6", "space_group": "P2_1/m", "property": "Bader charges", "method": {"name": "r²SCAN+rVV10, with Bader's analysis of the density", "program": "our DFT code", "known_error": "In our tests on over 100 crystals, our DFT code's and VASP's mean charges of an element differed by 0.01 e in the median, and by about 0.3 e at most, in perchlorates, where our DFT code's match a calculation with all the electrons."}, "notes": ["Sites are numbered by element in the order of the structure's list, and are given only where an element's atoms differ by 0.05 e or more.", "A Bader charge is not an oxidation state: in a salt it's usually smaller, and in an alloy it also counts how the atoms share the space.", "Our own script averages the atoms' charges, and gives any maximum of the density on a bond between two like atoms of a non-metal or metalloid to those atoms."], "caution": "The crystal's structure or ground state is in some doubt; see the notes after the results.", "values": {"mean_charges_e": {"Y": 1.94, "In": 1.24, "Se": -0.95}, "charges_of_unlike_sites_e": {"Se1": -0.75, "Se2": -0.87, "Se3": -0.84, "Se4": -1.03, "Se5": -1.04, "Se6": -1.13}, "mean_basin_volumes_Å3": {"Y": 15.2, "In": 17.1, "Se": 30.0}}, "structure": {"cell": {"a": 11.321, "b": 4.01, "c": 11.721, "beta": 112.03}, "sites": [["Y", "2e", 0.2029, 0.25, 0.0496], ["In", "2e", 0.3339, 0.25, 0.4393], ["In", "2e", 0.5966, 0.25, 0.1698], ["In", "2e", 0.9779, 0.25, 0.7046], ["Se", "2e", 0.1057, 0.25, 0.4561], ["Se", "2e", 0.237, 0.25, 0.7974], ["Se", "2e", 0.5608, 0.25, 0.3949], ["Se", "2e", 0.5906, 0.25, 0.93], ["Se", "2e", 0.759, 0.25, 0.7464], ["Se", "2e", 0.9654, 0.25, 0.1012]], "relaxed_in": "r²SCAN+rVV10", "starting_structure": "a calculated one from the Alexandria database"}, "ground_state": {"method": "r²SCAN+rVV10", "program": "our DFT code", "energy_above_hull_meV_per_atom": 26, "magnetic_order": "none"}, "notes_on_the_results": {"notes": ["The remaining notes are on the crystal's structure and ground state.", "At its size, the gap in r²SCAN+rVV10 is typically 20 to 40% too narrow, by our tests, and can be under half the real one."]}, "run_times": {"this_property": ["Our DFT code, r²SCAN+rVV10 single point with Bader charges (20 atoms, 84 k-points): 17 s on 16 vCPUs (AMD EPYC)."]}}